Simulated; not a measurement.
{"formula": "Ba2NdMoO6", "space_group": "P-1", "property": "effective masses", "method": {"name": "r²SCAN+U without spin–orbit coupling or phonons, as the bare bands' conductivity masses, averaged over each edge's carriers at 300 K", "program": "Our DFT code and BoltzTraP2 26.3.1"}, "notes": ["A carrier's mass is the harmonic mean over directions.", "The distance to the next band is the least at one k-point, among the states within 0.1 eV of the edge.", "Real 4f levels, which are left out, can lie within the gap, and then take the place of a band edge.", "The moments are held in their order, which a real crystal may have lost at 300 K. Another order, even of nearly the same energy, can halve or double a heavy mass.", "These masses can depend strongly on the U, and with the same U two codes differed by a quarter in one of our tests. Real carriers in such a crystal may hop as small polarons, which are left out.", "The remaining notes are on the crystal's structure and ground state.", "The crystal's structure is within 0.1 Å of space group C2/m.", "Nd is calculated as trivalent, with its 4f electrons held in the core, so their moment and levels are left out. Its PAW file is pslibrary's, regenerated with an added f projector that was set by agreement with VASP.", "The gap in r²SCAN+U may be too narrow, but a U on Mo or W can also open a gap in a crystal that is really a metal.", "r²SCAN+U can choose the wrong magnetic order, or give one to a crystal that really has none.", "A U can give moments to a compound with one d electron that really has none, as it does the metal SrVO₃, and VO₂, whose ions really pair."], "caution": "Some of these results are doubtful; see the notes after them.", "values": {"electron_mass_mₑ": 0.95, "electron_masses_by_direction_mₑ": {"at 39° from the normal to the bc plane": 0.63, "at 24° from the normal to the ab plane": 0.65, "at 44° from b": 41}, "electron_density_of_states_mass_mₑ": 1.8, "effective_density_of_conduction_states_at_300_K_per_cm3": 6.2e+19, "distance_to_the_next_conduction_band_of_its_spin_eV": 0.18, "hole_mass_mₑ": 4.4, "hole_masses_by_direction_mₑ": {"at 19° from the normal to the ab plane": 2.9, "at 44° from b": 3.3, "at 44° from the normal to the bc plane": 23}, "hole_density_of_states_mass_mₑ": 6.0, "effective_density_of_valence_states_at_300_K_per_cm3": 3.7e+20, "distance_to_the_next_valence_band_of_its_spin_eV": 1.7}, "structure": {"cell": {"a": 6.042, "b": 6.007, "c": 6.081, "alpha": 59.7, "beta": 59.82, "gamma": 88.65}, "sites": [["Ba", "2i", 0.2591, 0.7552, 0.4929], ["Nd", "1a", 0, 0, 0], ["Mo", "1e", 0.5, 0.5, 0], ["O", "2i", 0.2177, 0.6636, 0.055], ["O", "2i", 0.3013, 0.2394, 0.4643], ["O", "2i", 0.3039, 0.2341, -0.0021]], "relaxed_in": "r²SCAN+U (U = 2.7 eV on Mo)", "starting_structure": "a measured one from the Crystallography Open Database"}, "ground_state": {"method": "r²SCAN+U", "program": "our DFT code", "energy_above_hull_meV_per_atom": 4, "magnetic_order_without_4f_moments": "antiferromagnetic"}, "notes_on_the_results": {"notes": ["The magnetic cell is twice as large as the crystal's primitive cell. That folds the bands, so the next band can be the same one, brought from another wavevector."], "on_the_method": {"known_error": "We have no test on magnets or on bands as narrow as its holes', whose masses depend strongly on the functional and the U, and whose real carriers often hop as small polarons."}}, "run_times": {"this_property": ["Our DFT code, r²SCAN+U single point with band energies, 5 runs (20 atoms, 126 k-points, spin-polarised): from 30 s (bands at 91 k-points) to 77 s (bands at 320 k-points) on 16 vCPUs (AMD EPYC), summing to 5.0 min.", "BoltzTraP2, band interpolation and Boltzmann transport (20 atoms, 6 bands, 615 irreducible k-points): 8 s on 4 vCPUs (AMD EPYC).", "Together these used 80 vCPU-minutes."]}}